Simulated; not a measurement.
{"material": "ZrO2 with Si on 3.12% of the cation sites and uncompensated vacancies on 1.56% of the O sites, stress-free", "wanted": "its permittivity, stiffness and piezoelectric constants", "series": ["ZrO2 with 1 Si on cation sites and n uncompensated anion vacancies, in a cell of 32 formula units, stress-free: the number n changes", "Fluorite oxides with 1 Si on cation sites and 1 uncompensated anion vacancy, in a cell of 32 formula units, stress-free: the host changes", "ZrO2 with 1 X on cation sites and 1 uncompensated anion vacancy, in a cell of 32 formula units, stress-free: the element X changes", "ZrO2 with n Si on cation sites and 1 uncompensated anion vacancy, in a cell of 32 formula units, stress-free: the number n changes"], "method": "Plane-wave PAW DFT in our DFT code, at 0 K, in a neutral periodic cell of 32 formula units, Zr31SiO63, with a smooth cutoff centred at 570 eV (510 in HSE06). Structures were searched with the learned potential PET-MAD, and relaxed on the forces of r²SCAN+rVV10. The cations are in one fixed quasi-random arrangement. Vacancies and guest anions are on the lowest sites that a search of each stress-free phase found. The search for the tetragonal phase leans against forms in which Hf and Zr lose their eighth bond, so such a form can lie lower. The cell's edges are relaxed and its angles held, but for the monoclinic one. Values in r²SCAN, PBEsol, LDA and HSE06 are each relaxed again in that functional, on its own lattice. Gaps are between the last filled and the first empty level on four k-points that include Γ, after a search for lower electronic states. Optical permittivities and Born charges are by perturbation theory, on k-points that our DFT code refines. The ions' harmonic response, the stiffness and the Berry phases are by finite differences on the k-point (¼, ¼, ¼), and in HSE06 on those four points.", "definitions": "Permittivities are relative and at fixed strain, stiffnesses are at fixed field, and piezoelectric constants are the proper ones. All are those of one domain, with no part from moving walls, hopping defects or a change of phase. Axes 1, 2 and 3 are x, y and z, which lie along or near each cell's a, b and c. In the polar phase a is the long axis, and c points along the polarisation as counted from the fluorite structure. The tetragonal phase has a cell like the fluorite's, and its fourfold axis is that of its largest shift, which is usually a. d33f is along c, with the plane across it clamped. A mean is a third of the trace. The effective polar frequency is that at which one vibration with all the Born charges' strength would give the ions' part of the permittivity. The shifts are means along axis 3, for a field or a strain along it, and linearity is tested only there. Coordinations are Hoppe's effective ones.", "known_errors": ["Mean errors of r²SCAN+rVV10 against measurements at room temperature, with marks that were set beforehand: monoclinic and polar fluorites' static permittivity, 17% on 4 values (mark 25%); bulk yttria-stabilised zirconia's static permittivity, 21% on 4 values (mark 20%) and 44% on 1 change with doping, which misses; doped tetragonal and cubic films' static permittivity, 41% on 6 values (mark 25%), which misses; yttria-stabilised zirconia's optical permittivity, 9% on 1 value (mark 10%).", "For HfO2 and its alloys alone, the sizes were off by these amounts: static permittivity −31 to +145% (8 values).", "For ZrO2 and its alloys alone, the sizes were off by these amounts: static permittivity −11 to +27% (6 values); optical permittivity +9% (1 value).", "Laboratories differ by up to about half on these permittivities. Stiffnesses, piezoelectric constants, strained films and uncompensated vacancies weren't checked against measurements.", "Against denser k-meshes, in one or two doped cells, the semilocal permittivities, stiffnesses and e33 moved by 0.2% at most, and the shears' e by under 2%, but the one k-point splits tetragonal HfO2's two equal principal values by up to 6%.", "In 16 polar cells VASP, along our DFT code's patterns of shifts, differed on average by 2.9% in the ions' part of ε33, 3.7% in e33 and 0.6% in C33.", "In 3 doped hafnias, the standard deviation between two or three quasi-random arrangements was 0 to 2% in the monoclinic phase's mean static permittivity, 1 to 5% in the polar one's, 18 to 39% in the tetragonal one's and 7 to 43% in e33.", "In 5 doped zirconias, the standard deviation between two or three quasi-random arrangements was 0 to 1% in the monoclinic phase's mean static permittivity, 1 to 10% in the polar one's, 2 to 7% in the tetragonal one's and 3 to 32% in e33."], "phases": {"polar orthorhombic (Pca2₁)": {"mean_static_permittivity": {"r²SCAN+rVV10": 25.8, "r²SCAN": 26.2, "PBEsol": 26.7, "LDA": 25.0, "HSE06": 25.0}, "static_permittivity_11_22_33": {"r²SCAN+rVV10": [21.7, 28.5, 27.3], "r²SCAN": [21.9, 28.8, 27.9], "PBEsol": [22.8, 29.2, 28.2], "LDA": [21.4, 27.0, 26.7], "HSE06": [21.0, 27.4, 26.7]}, "mean_optical_permittivity": {"r²SCAN+rVV10": 5.27, "r²SCAN": 5.24, "PBEsol": 5.89, "LDA": 5.95, "HSE06": 4.83}, "e33_C_per_m2": {"r²SCAN+rVV10": -1.77, "r²SCAN": -1.63, "PBEsol": -1.7, "LDA": -1.96, "HSE06": -1.53}, "e31_C_per_m2": {"r²SCAN+rVV10": -1.45, "r²SCAN": -1.72, "PBEsol": -1.36, "LDA": -1.06, "HSE06": -1.79}, "e32_C_per_m2": {"r²SCAN+rVV10": -1.56, "r²SCAN": -1.59, "PBEsol": -1.51, "LDA": -1.52, "HSE06": -1.5}, "e15_C_per_m2": {"r²SCAN+rVV10": -0.26, "r²SCAN": -0.32, "PBEsol": -0.25, "LDA": -0.17, "HSE06": -0.33}, "e24_C_per_m2": {"r²SCAN+rVV10": 1.12, "r²SCAN": 1.03, "PBEsol": 0.95, "LDA": 0.89, "HSE06": 0.9}, "d33_pm_per_V": {"r²SCAN+rVV10": -3.6, "r²SCAN": -2.9, "PBEsol": -3.5, "LDA": -4.6, "HSE06": -2.5}, "d31_pm_per_V": {"r²SCAN+rVV10": -2.2, "r²SCAN": -3.6, "PBEsol": -1.9, "LDA": -0.3, "HSE06": -4.1}, "d32_pm_per_V": {"r²SCAN+rVV10": -2.2, "r²SCAN": -2.2, "PBEsol": -2.2, "LDA": -2.2, "HSE06": -1.8}, "d15_pm_per_V": {"r²SCAN+rVV10": -3.2, "r²SCAN": -4.4, "PBEsol": -3.3, "LDA": -2.0, "HSE06": -4.7}, "d24_pm_per_V": {"r²SCAN+rVV10": 15.3, "r²SCAN": 14.0, "PBEsol": 12.3, "LDA": 10.7, "HSE06": 11.5}, "d33f_pm_per_V": {"r²SCAN+rVV10": -4.93, "r²SCAN": -4.51, "PBEsol": -4.89, "LDA": -5.48, "HSE06": -4.08}, "C11_C22_C33_GPa": {"r²SCAN+rVV10": [350, 366, 358], "r²SCAN": [328, 364, 361], "PBEsol": [347, 366, 349], "LDA": [384, 386, 357], "HSE06": [327, 380, 377]}, "C23_C13_C12_GPa": {"r²SCAN+rVV10": [122, 104, 134], "r²SCAN": [120, 95, 123], "PBEsol": [127, 110, 142], "LDA": [135, 127, 163], "HSE06": [125, 93, 124]}, "C44_C55_C66_GPa": {"r²SCAN+rVV10": [79, 80, 109], "r²SCAN": [78, 73, 107], "PBEsol": [78, 76, 110], "LDA": [84, 85, 121], "HSE06": [82, 72, 108]}, "Hill_bulk_and_shear_moduli_GPa": {"r²SCAN+rVV10": [197, 99], "r²SCAN": [190, 97], "PBEsol": [202, 97], "LDA": [219, 103], "HSE06": [194, 99]}, "gap_eV": {"r²SCAN+rVV10": 1.32, "r²SCAN": 1.34, "PBEsol": 0.97, "LDA": 0.91, "HSE06": 2.01}, "lattice_constants_A": {"r²SCAN+rVV10": [5.27, 5.046, 5.053], "r²SCAN": [5.286, 5.058, 5.068], "PBEsol": [5.254, 5.036, 5.041], "LDA": [5.21, 5.001, 5.0], "HSE06": [5.269, 5.042, 5.055]}, "what_explains_them_in_r²SCAN+rVV10": {"volume_per_cation_site_A3": 33.59, "density_g_per_cm3": 5.969, "by_element": {"Si": {"coordination": 5.2, "bond_A": 1.796, "bader_charge_e": 3.3, "mean_born_charge_e": 4.32, "shift_against_O_pm_per_MV_per_cm": 0.46, "shift_against_O_pm_per_percent_of_strain": 0.84}, "Zr": {"coordination": 6.6, "bond_A": 2.142, "bader_charge_e": 2.65, "mean_born_charge_e": 5.3, "shift_against_O_pm_per_MV_per_cm": 0.92, "shift_against_O_pm_per_percent_of_strain": -1.31}, "O": {"coordination": 3.3, "bond_A": 2.119, "bader_charge_e": -1.36, "mean_born_charge_e": -2.68}}, "largest_shear_stress_that_the_held_shape_leaves_GPa": 1.3, "anions'_mean_polar_shift_A": 0.275, "vacancies'_and_guest_anions'_sites": [{"what": "anion vacancy", "bonded_sites": ["Si", "Zr", "Zr", "Zr"], "nearest_dopant_A": 2.2}], "effective_polar_frequency_per_cm": 303, "ions'_part_of_the_permittivity_33": {"linear": 22.0, "between fields of ±1 MV/cm": 22.1}, "with_the_ions_clamped": {"e33_C_per_m2": 0.62, "C33_GPa": 422}, "ions'_part_of_e33_C_per_m2": {"linear": -2.39, "between strains of ±0.5%": -2.4}}}, "tetragonal (P4₂/nmc)": {"mean_static_permittivity": {"r²SCAN+rVV10": 40.6, "r²SCAN": 46.6, "PBEsol": 42.5, "LDA": 33.2, "HSE06": 43.9}, "static_permittivity's_principal_values": {"r²SCAN+rVV10": [20.4, 49.1, 52.2], "r²SCAN": [20.1, 57.1, 62.6], "PBEsol": [22.3, 50.9, 54.2], "LDA": [26.6, 35.3, 37.8], "HSE06": [20.5, 52.9, 58.4]}, "mean_optical_permittivity": {"r²SCAN+rVV10": 5.26, "r²SCAN": 5.23, "PBEsol": 5.77, "LDA": 5.81, "HSE06": 4.87}, "Hill_bulk_and_shear_moduli_GPa": {"r²SCAN+rVV10": [194, 69]}, "gap_eV": {"r²SCAN+rVV10": 1.52, "r²SCAN": 1.53, "PBEsol": 1.19, "LDA": 1.16, "HSE06": 2.2}, "lattice_constants_A": {"r²SCAN+rVV10": [5.179, 5.073, 5.073], "r²SCAN": [5.206, 5.082, 5.083], "PBEsol": [5.152, 5.061, 5.061], "LDA": [5.061, 5.035, 5.03], "HSE06": [5.181, 5.065, 5.065]}, "share_of_Hf_and_Zr_with_eight_bonds_of_those_that_vacancies_allow": {"r²SCAN+rVV10": 1.0, "r²SCAN": 1.0, "PBEsol": 1.0, "LDA": 1.0, "HSE06": 1.0}, "what_explains_them_in_r²SCAN+rVV10": {"volume_per_cation_site_A3": 33.32, "density_g_per_cm3": 6.018, "by_element": {"Si": {"coordination": 4.0, "bond_A": 1.675, "bader_charge_e": 3.3, "mean_born_charge_e": 3.74, "shift_against_O_pm_per_MV_per_cm": -0.24}, "Zr": {"coordination": 6.6, "bond_A": 2.152, "bader_charge_e": 2.66, "mean_born_charge_e": 5.39, "shift_against_O_pm_per_MV_per_cm": 1.89}, "O": {"coordination": 3.2, "bond_A": 2.12, "bader_charge_e": -1.36, "mean_born_charge_e": -2.71}}, "largest_shear_stress_that_the_held_shape_leaves_GPa": 0.2, "anions'_mean_tetragonal_shift_along_a_b_c_A": [0.26, 0.07, 0.06], "vacancies'_and_guest_anions'_sites": [{"what": "anion vacancy", "bonded_sites": ["Zr", "Zr", "Zr", "Zr"], "nearest_dopant_A": 4.1}], "effective_polar_frequency_per_cm": 232, "ions'_part_of_the_permittivity_33": {"linear": 46.8, "between fields of ±1 MV/cm": 46.7}}}, "monoclinic (P2₁/c)": {"mean_static_permittivity": {"r²SCAN+rVV10": 19.2, "r²SCAN": 19.5, "PBEsol": 20.1, "LDA": 19.2, "HSE06": 18.7}, "static_permittivity's_principal_values": {"r²SCAN+rVV10": [15.9, 19.8, 21.8], "r²SCAN": [16.3, 20.0, 22.2], "PBEsol": [16.7, 20.7, 23.0], "LDA": [15.9, 19.8, 21.9], "HSE06": [15.9, 19.1, 21.2]}, "mean_optical_permittivity": {"r²SCAN+rVV10": 5.01, "r²SCAN": 4.97, "PBEsol": 5.49, "LDA": 5.52, "HSE06": 4.61}, "Hill_bulk_and_shear_moduli_GPa": {"r²SCAN+rVV10": [178, 78]}, "gap_eV": {"r²SCAN+rVV10": 1.29, "r²SCAN": 1.34, "PBEsol": 0.92, "LDA": 0.83, "HSE06": 2.03}, "lattice_constants_A": {"r²SCAN+rVV10": [5.32, 5.128, 5.19], "r²SCAN": [5.352, 5.149, 5.184], "PBEsol": [5.307, 5.121, 5.181], "LDA": [5.248, 5.077, 5.155], "HSE06": [5.336, 5.141, 5.163]}, "what_explains_them_in_r²SCAN+rVV10": {"angles_deg": [90.0, 90.0, 99.2], "volume_per_cation_site_A3": 34.94, "density_g_per_cm3": 5.738, "by_element": {"Si": {"coordination": 4.8, "bond_A": 1.773, "bader_charge_e": 3.26, "mean_born_charge_e": 4.28, "shift_against_O_pm_per_MV_per_cm": 0.34}, "Zr": {"coordination": 6.5, "bond_A": 2.135, "bader_charge_e": 2.64, "mean_born_charge_e": 5.22, "shift_against_O_pm_per_MV_per_cm": 0.55}, "O": {"coordination": 3.3, "bond_A": 2.114, "bader_charge_e": -1.35, "mean_born_charge_e": -2.64}}, "largest_shear_stress_that_the_held_shape_leaves_GPa": 0.9, "vacancies'_and_guest_anions'_sites": [{"what": "anion vacancy", "bonded_sites": ["Si", "Zr", "Zr", "Zr"], "nearest_dopant_A": 2.2}], "effective_polar_frequency_per_cm": 357, "ions'_part_of_the_permittivity_33": {"linear": 14.7, "between fields of ±1 MV/cm": 14.7}}}}, "changes": {"from": "ZrO2 with Si on 3.12% of the cation sites, stress-free", "the polar phase's mean static permittivity": {"r²SCAN+rVV10": -0.3, "r²SCAN": -0.6, "PBEsol": -1.3, "LDA": -0.6, "HSE06": -0.6, "methods_agree_on_the_sign": "yes"}, "the polar phase's e33, in C/m²": {"r²SCAN+rVV10": 0.06, "r²SCAN": 0.05, "PBEsol": -0.04, "LDA": -0.1, "HSE06": 0.07, "methods_agree_on_the_sign": "no"}, "the polar phase's d33 with its plane clamped, in pm/V": {"r²SCAN+rVV10": 0.03, "r²SCAN": 0.0, "PBEsol": -0.31, "LDA": -0.52, "HSE06": 0.08, "methods_agree_on_the_sign": "no"}, "the tetragonal phase's mean static permittivity": {"r²SCAN+rVV10": -1.1, "r²SCAN": -1.5, "PBEsol": -1.1, "LDA": -0.8, "HSE06": -1.4, "methods_agree_on_the_sign": "yes"}, "the monoclinic phase's mean static permittivity": {"r²SCAN+rVV10": 0.0, "r²SCAN": 0.0, "PBEsol": 0.0, "LDA": -0.7, "HSE06": -0.1, "methods_agree_on_the_sign": "too close to tell"}}, "r²SCAN+rVV10_structure_of_the_polar_phase": {"cell_A": [[10.54, 0.0, 0.0], [0.0, 10.092, 0.0], [0.0, 0.0, 10.107]], "fractional_positions": {"Si": "0.9721 0.0110 0.9895", "Zr": "0.9836 0.9891 0.5029; 0.0141 0.7678 0.7672; 0.0235 0.7611 0.2438; 0.9852 0.4922 0.0014; 0.9885 0.4976 0.4973; 0.0138 0.2581 0.7489; 0.0157 0.2533 0.2490; 0.7626 0.9908 0.7538; 0.7763 0.9931 0.2418; 0.7305 0.7490 0.9894; 0.7350 0.7603 0.4996; 0.7664 0.4908 0.7458; 0.7681 0.4906 0.2531; 0.7347 0.2599 0.9981; 0.7380 0.2568 0.4987; 0.4863 0.9911 0.9994; 0.4856 0.9900 0.4980; 0.5084 0.7577 0.7473; 0.5193 0.7560 0.2513; 0.4817 0.4869 0.0024; 0.4852 0.4911 0.4992; 0.5141 0.2601 0.7476; 0.5173 0.2559 0.2515; 0.2649 0.9959 0.7533; 0.2658 0.9841 0.2509; 0.2389 0.7606 0.0107; 0.2314 0.7578 0.5059; 0.2619 0.4953 0.7523; 0.2643 0.4883 0.2516; 0.2329 0.2508 0.9987; 0.2338 0.2571 0.4996", "O": "0.8613 0.8644 0.8847; 0.8823 0.8549 0.6292; 0.8669 0.8550 0.3694; 0.9390 0.9001 0.1201; 0.9265 0.5982 0.8276; 0.8159 0.5897 0.5671; 0.9364 0.5883 0.3180; 0.8215 0.5983 0.0778; 0.8651 0.3584 0.8727; 0.8865 0.3586 0.6230; 0.8676 0.3548 0.3736; 0.8845 0.3548 0.1222; 0.9384 0.0885 0.8357; 0.8205 0.0926 0.5797; 0.9321 0.0945 0.3304; 0.8244 0.0879 0.0547; 0.6100 0.8916 0.8716; 0.6332 0.8955 0.6240; 0.6185 0.8944 0.3721; 0.6499 0.8854 0.1213; 0.6791 0.6588 0.8143; 0.5650 0.6616 0.5675; 0.6834 0.6567 0.3225; 0.5652 0.6563 0.0678; 0.6145 0.3941 0.8735; 0.6352 0.3932 0.6230; 0.6173 0.3913 0.3750; 0.6350 0.3938 0.1242; 0.6837 0.1612 0.8176; 0.5671 0.1605 0.5654; 0.6897 0.1580 0.3150; 0.5709 0.1559 0.0708; 0.3605 0.8596 0.8745; 0.3814 0.8583 0.6250; 0.3672 0.8504 0.3758; 0.3925 0.8556 0.1241; 0.4302 0.5908 0.8228; 0.3183 0.5929 0.5739; 0.4344 0.5865 0.3178; 0.3152 0.5858 0.0735; 0.3622 0.3560 0.8756; 0.3837 0.3583 0.6253; 0.3665 0.3545 0.3757; 0.3840 0.3485 0.1251; 0.4343 0.0925 0.8208; 0.3175 0.0902 0.5705; 0.4371 0.0861 0.3164; 0.3133 0.0824 0.0654; 0.0977 0.9103 0.9113; 0.1306 0.8968 0.6363; 0.1186 0.8973 0.3736; 0.1796 0.6681 0.8220; 0.0647 0.6629 0.5790; 0.1815 0.6505 0.3335; 0.0705 0.6594 0.0713; 0.1121 0.3961 0.8730; 0.1352 0.3943 0.6235; 0.1152 0.3888 0.3731; 0.1333 0.3839 0.1221; 0.1847 0.1659 0.8145; 0.0668 0.1576 0.5714; 0.1845 0.1583 0.3159; 0.0616 0.1338 0.0636"}}, "run_times": ["one phase's search with PET-MAD, and its r²SCAN+rVV10 relaxations in our DFT code, 3 runs (96 atoms): 187 to 221 s each on 4 vCPUs (AMD EPYC).", "one phase's search with PET-MAD, and its r²SCAN+rVV10 relaxations in our DFT code, 3 runs (96 atoms): 170 to 353 s each on 8 vCPUs (AMD EPYC).", "r²SCAN+rVV10 single points in our DFT code with a vacancy on each distinct site, and relaxations with steps from PET-MAD, 3 runs (95 atoms): 1,213 to 1,665 s each on 8 vCPUs (AMD EPYC).", "r²SCAN+rVV10 relaxations and responses to fields and strains, for 3 phases, in our DFT code (95 atoms): 204 s on one H100.", "the phases relaxed again in r²SCAN, in our DFT code, with steps from PET-MAD (95 atoms): 236 s on 8 vCPUs (AMD EPYC).", "r²SCAN relaxations and responses to fields and strains, for 3 phases, in our DFT code (95 atoms): 110 s on one H200.", "the phases relaxed again in PBEsol, in our DFT code, with steps from PET-MAD (95 atoms): 188 s on 8 vCPUs (AMD EPYC).", "PBEsol relaxations and responses to fields and strains, for 3 phases, in our DFT code (95 atoms): 103 s on one H100.", "the phases relaxed again in LDA, in our DFT code, with steps from PET-MAD (95 atoms): 249 s on 8 vCPUs (AMD EPYC).", "LDA relaxations and responses to fields and strains, for 3 phases, in our DFT code (95 atoms): 73 s on one H200.", "HSE06 relaxations and responses to fields and strains, for 3 phases, in our DFT code (95 atoms): 361 s on one H200."]}